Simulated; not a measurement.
{"formula": "Mg6ZnCoO8", "space_group": "P4/mmm", "property": "lattice thermal conductivity", "of": {"temperature_K": 300}, "method": {"name": "the phonons' Boltzmann equation with three-phonon, four-phonon and isotope scattering but none by spins, and wave-like tunnelling between branches, on forces from r²SCAN+U", "program": "The DFT code, phono3py 4.13 and FourPhonon 1.3, with our own scripts for the force constants", "known_error": "In our test of r²SCAN near 300 K on 44 crystals that are bonded in three dimensions, it lay typically 13% above single crystals' measured values and 50% above polycrystals', and one in ten was off by a factor of 2. None of those was a metal or a magnet, or held hydrogen."}, "notes": ["Mg and Zn are ordered here on sites with like surroundings, over which a real sample may mix them at random. The conductivity is the ordered model's. Scattering by disorder is left out, so the disordered alloy's may be several times lower, above all where it mixes unlike masses.", "The conductivity is a mean over directions, for the perfect lattice as it is at 0 K, whether or not that survives to this temperature.", "The force constants were fitted to the forces in 34 randomly displaced supercells, with Born charges found by perturbation theory with PBEsol+U, on the crystal as relaxed in that, with a U of 3.32 eV on Co.", "The strongest bonds set the cubic forces' share, which says little of a loosely held atom.", "The carriers' medians are weighted by the heat that each mode carries, and that of the free path needn't be the product of the other two. These medians follow whichever modes still carry the heat, so more scattering can raise them.", "Branches are counted from the lowest at each wavevector.", "The phonons' mesh has 405 wavevectors, and a listed mode's share of the heat is that of all its equivalent wavevectors together. The modes nearest Γ also stand for the longer waves that the mesh misses, so their shares, and those of the lowest frequencies, depend on the mesh.", "Tunnelling between branches is in the conductivity, and is left out of the shares of the heat and of the medians.", "This cell is nearly made up of copies of a smaller one, whose branches it folds together, so tunnelling's share isn't settled. In our test, on structures that a learned potential relaxed and with its forces, practically pure MgO, Si and AlN in cells of 16 to 64 atoms got 11 to 25% less conductivity than in their own cells, and up to 22% of it counted as tunnelling, against under 1%.", "An element's sites are numbered in the order in which the structure lists them.", "The heat capacity and the diffusivity too are the vibrations' alone.", "Wavevectors q are in the reciprocal axes of the conventional cell.", "The remaining notes are on the crystal's structure and ground state.", "In our tests on oxides, the gap in r²SCAN with a U missed measured ones by 0.5 eV on average, and was about as often too wide as too narrow.", "r²SCAN+U can choose the wrong magnetic order, or give one to a crystal that really has none."], "values": {"conductivity_W_per_m_K": 25, "conductivity_by_axis_W_per_m_K": {"a": 27, "b": 27, "c": 21}, "isotopically_pure_conductivity_W_per_m_K": 26, "conductivity_in_100_nm_grains_W_per_m_K": 11, "conductivity_by_axis_within_one_100_nm_grain_W_per_m_K": {"a": 13, "b": 13, "c": 7.1}, "frequency_below_which_heat_is_carried_in_100_nm_grains_cm-1": {"50%": 213, "90%": 407}, "percent_of_heat_by_the_lowest_three_branches_in_100_nm_grains": 40, "lattice_thermal_diffusivity_mm2_per_s": 7.4, "isochoric_heat_capacity_MJ_per_m3_K": 3.37, "heat_carriers": {"median_free_path_nm": 170, "median_speed_km_per_s": 5.2, "median_lifetime_ps": 35, "percent_of_heat_capacity_that_carries_half_the_heat": 0.19}, "frequency_below_which_heat_is_carried_cm-1": {"50%": 68, "90%": 323}, "percent_of_heat_by_frequency_cm-1": {"0 to 50": 35, "50 to 100": 26, "100 to 150": 11, "150 to 200": 3, "200 to 250": 6, "250 to 300": 6, "300 to 350": 4, "350 to 400": 3, "over 400": 5}, "percent_of_heat_by_branch": {"1": 24, "2": 40, "3": 8, "4": 2, "5": 2, "6": 1, "7 to 48": 24}, "modes_that_carry_the_most_heat": [{"branch": 1, "at": "q = (1/9, 0, 0)", "equivalent_wavevectors": 4, "frequency_cm-1": 48, "speed_km_per_s": 5.3, "lifetime_ps": 200, "percent_of_heat": 11.9}, {"branch": 2, "at": "q = (1/9, 0, 0)", "equivalent_wavevectors": 4, "frequency_cm-1": 48, "speed_km_per_s": 5.4, "lifetime_ps": 170, "percent_of_heat": 10.8}, {"branch": 2, "at": "q = (1/9, 0, 1/5)", "equivalent_wavevectors": 8, "frequency_cm-1": 65, "speed_km_per_s": 5.2, "lifetime_ps": 99, "percent_of_heat": 9.6}, {"branch": 1, "at": "q = (0, 0, 1/5)", "equivalent_wavevectors": 2, "frequency_cm-1": 44, "speed_km_per_s": 5.4, "lifetime_ps": 230, "percent_of_heat": 6.4}, {"branch": 2, "at": "q = (0, 0, 1/5)", "equivalent_wavevectors": 2, "frequency_cm-1": 44, "speed_km_per_s": 5.4, "lifetime_ps": 230, "percent_of_heat": 6.4}, {"branch": 2, "at": "q = (1/9, 1/9, 0)", "equivalent_wavevectors": 4, "frequency_cm-1": 68, "speed_km_per_s": 5.4, "lifetime_ps": 77, "percent_of_heat": 4.1}, {"branch": 3, "at": "q = (1/9, 0, 1/5)", "equivalent_wavevectors": 8, "frequency_cm-1": 100, "speed_km_per_s": 7.6, "lifetime_ps": 12, "percent_of_heat": 2.4}, {"branch": 3, "at": "q = (1/9, 0, 0)", "equivalent_wavevectors": 4, "frequency_cm-1": 72, "speed_km_per_s": 7.9, "lifetime_ps": 11, "percent_of_heat": 1.5}], "heat_capacity_weighted_anharmonic_linewidth_percent_of_frequency": 1.3, "cubic_forces_at_classical_thermal_displacements_percent_of_harmonic": 14, "four_phonon_percent_of_heat_carrying_phonons_scattering": 6, "tunnelling_percent_of_conductivity": null}, "structure": {"cell": {"a": 4.223, "c": 8.436}, "sites": [["Mg", "1a", 0, 0, 0], ["Mg", "1c", 0.5, 0.5, 0], ["Mg", "4i", 0, 0.5, 0.2506], ["Zn", "1b", 0, 0, 0.5], ["Co", "1d", 0.5, 0.5, 0.5], ["O", "2e", 0, 0.5, 0.5], ["O", "2f", 0, 0.5, 0], ["O", "2g", 0, 0, 0.2477], ["O", "2h", 0.5, 0.5, 0.2476]], "relaxed_in": "r²SCAN+U (U = 2.3 eV on Co)", "starting_structure": "a calculated one from the Alexandria database"}, "ground_state": {"method": "r²SCAN+U", "program": "dft", "energy_above_hull_meV_per_atom": 14, "magnetic_order": "antiferromagnetic"}, "notes_on_the_results": {"notes": ["The forces are those of the antiferromagnetic state that was calculated, at 0 K. Its spins or orbitals then have less symmetry than the crystal, so the fit averages the force constants over their domains, and misses the harmonic forces by 2.2%. Heat that the spins carry is left out, and so is their scattering of phonons. That scattering would lower the lattice's part, above all where the spins are disordered. In our test at 300 K, MnF₂, MnO and MnTe, and NiO and Fe₂O₃ with a U, came out at 0.7 to 1.4 times their measured conductivities, but Cr₂O₃ at 3.4 times.", "The conductivity would be 7% higher without four-phonon scattering, and unchanged in the relaxation-time approximation.", "Our own correction for the longest sound waves, which phono3py's mesh samples poorly, gives 21% of the conductivity.", "The grains' walls are taken to scatter every phonon. The conductivity in grains includes 0.81 W/(m K) of tunnelling, which was calculated again with the walls' scattering added to the modes' widths. The values by axis within one grain include tunnelling.", "Tunnelling isn't calculated again for the mean values without four-phonon scattering and with one isotope of each element, but is held at 0.80 W/(m K).", "By the fitted force constants, the lowest optical mode at Γ is 157 cm⁻¹, moving the atoms mostly perpendicular to c, with 53% of its kinetic energy on Zn, 24% on Mg and 15% on O; and the lowest mode of the waves that double the cell, at Z, is 96 cm⁻¹, moving the atoms mostly perpendicular to c, with 41% of its kinetic energy on Zn, 27% on Co, 19% on O (12% on O1) and 13% on Mg (13% on Mg3). A mode can be low because its atoms are heavy, so these shares needn't show which atom is held most loosely.", "A separate calculation of its harmonic spectrum, by frozen waves, found no imaginary mode at its own wavevectors."]}, "run_times": {"this_property": ["Drawing of randomly displaced supercells: 3 s on 4 vCPUs (AMD EPYC).", "r²SCAN+U single point, 38 runs (spin-polarised): from 37 s (96 atoms, 4 k-points) to 13 min (160 atoms, 2 k-points) on 16 vCPUs (Intel Xeon), summing to 87 min.", "PBEsol+U single point, 2 runs (32 atoms, 36 k-points, spin-polarised): 35 to 48 s each on 4 vCPUs (Intel Xeon).", "PBEsol+U search for the lowest filling of the orbitals (32 atoms, 8 k-points, spin-polarised, light settings): 2.7 min on 4 vCPUs (Intel Xeon).", "PBEsol+U relaxation, 2 runs (32 atoms, spin-polarised): 21 s (36 k-points, 6 steps) and 32 s (140 k-points, 2 steps) on 16 vCPUs (Intel Xeon).", "PBEsol+U single point with band energies, 2 runs (32 atoms, 140 k-points, spin-polarised): 22 s (bands at 25 k-points) and 1.7 min (bands at 97 k-points) on 16 vCPUs (Intel Xeon).", "PBEsol+U DFPT permittivity and Born charges with their ground state (32 atoms, 60 k-points, further k-points of its own for the field's response, spin-polarised): 3.1 min on 16 vCPUs (Intel Xeon).", "phono3py and FourPhonon, phonon Boltzmann transport with three-phonon scattering and randomly sampled four-phonon processes, after a fit of force constants to given forces (16 atoms, 405 three-phonon q-points): 1.9 min on 16 vCPUs (Intel Xeon).", "Together these used 25 vCPU-hours."]}}